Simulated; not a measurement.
{"formula": "YOF", "space_group": "P2_1/c", "property": "point defect", "of": {"defect": "O on F's site"}, "method": {"name": "r²SCAN supercell at one k-point, searched from several starting structures in PBEsol, relaxed in VASP, given its energies by single points in our DFT code, corrected for its size, and set against HSE06's band edges", "program": "VASP 6.6.1 for the supercells' structures, with our DFT code for their energies, our DFT code for the band edges and the permittivity, and pydefect 0.10.1 for the correction", "known_error": "This sort of defect wasn't checked systematically, but donors' levels deeper than 0.1 eV were 0.4 eV from measured ones on average, and anion vacancies' 0.6 eV; formation energies were 0.5 eV off for Schottky and Frenkel pairs, nearly all in halides, and a like calculation of neutral oxygen vacancies was 0.8 eV off. All those tests but the oxygen vacancies' had VASP's energies for the supercells, and not our DFT code's. The cells weren't relaxed again in our DFT code, which would usually change the energies only slightly. A capture's relaxation and emission peak are more sensitive to that."}, "notes": ["Charges from +1 to −1 were calculated, in a supercell of 72 atoms whose images lie 10.2 Å apart. There, at one mean-value k-point, away from Γ, VASP relaxed eight defect structures with PBEsol, and then, with r²SCAN, the best at each charge that the defect held. A relaxation stops, often at its first step in the second functional, once it is predicted to gain under 4 meV more in the first or 8 meV in the second, and that gain is counted. One that runs out of steps may have up to 50 meV left. The size correction (after Kumagai and Oba) uses a static permittivity of 7.5 to 11.3 by axis.", "The remaining notes are on the crystal's structure and ground state.", "The gap in r²SCAN is typically 20 to 30% too narrow, by our tests."], "caution": "Some of these results are doubtful; see the notes after them.", "values": {"host_band_gap_eV": 6.66, "stable_charges": null, "transition_levels": [{"charges": "0/-1", "above_valence_band_eV": null, "below_conduction_band_eV": null}], "formation_energy_with_fermi_level_at_valence_band_top_eV": {"0": 1.62, "-1": 2.97}, "formation_energy_with_fermi_level_in_mid_gap_eV": -0.36, "growth_for_these_energies": {"favours_the_defect": "most", "chemical_potentials_from_elements_at_0_K_eV": {"O": -1.1, "F": -3.48}, "in_equilibrium_with": ["O₂ gas at 1000 K and 1 bar", "solid Y₂O₃ from the Materials Project"]}, "opposite_growth": {"chemical_potentials_from_elements_at_0_K_eV": {"O": -6.57, "F": -6.04}, "in_equilibrium_with": ["elemental Y", "solid Y₃O₂F₅ (structure by analogy)"], "adds_to_formation_energy_eV": 2.92}, "unpaired_electrons": {"0": 1, "-1": 0}, "capture_of_a_carrier": {"charge_before": 0, "captures": "electron", "zero_phonon_line_eV": 5.31, "relaxation_energy_eV": 1.42, "mean_phonon_energy_meV": 44, "huang_rhys_factor": null, "classical_barrier_to_nonradiative_capture_eV": null, "emission_peak_if_radiative_eV": 3.89, "emission_width_at_300_K_eV": 0.71}}, "structure": {"cell": {"a": 5.607, "b": 5.502, "c": 5.596, "beta": 99.7}, "sites": [["Y", "4e", 0.1953, 0.0245, 0.2863], ["O", "4e", 0.036, 0.7478, 0.51], ["F", "4e", 0.4468, 0.1868, 0.6422]], "relaxed_in": "r²SCAN", "starting_structure": "a calculated one from the Alexandria database"}, "ground_state": {"method": "r²SCAN", "program": "our DFT code", "energy_above_hull_meV_per_atom": 6, "magnetic_order": "none"}, "notes_on_the_results": {"notes": ["Aligned by the mean electrostatic potential, HSE06's valence-band top lies 0.74 eV below r²SCAN's, and its conduction-band bottom 0.32 eV above r²SCAN's, whose gap is 5.60 eV with the supercell's settings. Unless it is said below, a deep level stays put while those edges move, so its depth changes by that edge's shift.", "The formation energies and levels are from single points in our DFT code with r²SCAN, at the same k-point, on the structures that VASP relaxed: the perfect cell's and the defect's at charges of +1, 0 and −1. The elements' energies are our DFT code's too, as the chemical potentials are. The structures, the spins, the orbitals that decide which states count and the relaxation that follows a capture are VASP's. So are r²SCAN's own gap and band edges above, and the energy by which the perfect crystal traps a carrier, which therefore compares only roughly with the energies here.", "At a charge of −1, it has 3 Y at 2.19 to 2.23 Å, 1 O at 2.78 Å and 1 F at 2.81 Å, where F had 3 Y at 2.30 to 2.41 Å, 1 O at 2.72 Å and 1 F at 2.73 Å. At a charge of 0, with one unpaired electron and 81% of the atoms' spin on one O, it has 3 Y at 2.35 to 2.41 Å, 1 O at 2.68 Å and 1 F at 2.78 Å, where F had 3 Y at 2.30 to 2.41 Å, 1 O at 2.72 Å and 1 F at 2.73 Å.", "At a charge of 0 the defect can capture an electron from the conduction-band bottom, which frees 5.31 eV. The atoms then move, by 3.1 amu^½ Å in mass-weighted distance, and give 1.42 eV to phonons, so the emission peaks at 3.89 eV. Of that relaxation, 0.45 eV is the correction for the cell's size, mostly for the ions' polarisation beyond it. The motion and its forces are only those within the cell. By the forces that set off that motion, the phonons' mean energy is 44 meV. That makes the band 0.59 eV wide at half its height in the cold, and 0.71 eV at 300 K. The classical barrier to capture and the Huang–Rhys factor are too sensitive to the small forces that were left on the initial structure to be given. Any error in HSE06's gap passes into these energies. Stiff modes rule the phonons' mean energy, so a Huang–Rhys factor made from it would be a lower bound. The electron is taken from its band's edge, though by this method it first traps itself in this crystal, by 0.60 eV, which would lower the zero-phonon line by as much. In our tests in GaN, this method's emission peaks were 0.15 to 0.9 eV too low.", "F₂ and O₂ are taken as no richer than at 1000 K and 1 bar, and all else is at 0 K. With the Fermi level less than 3.69 eV below the conduction-band bottom its energy is below zero, so it would form until it had pushed the Fermi level back.", "Only the nearest neighbours are listed, so longer bonds may be left out. HSE06 often makes so wide a gap too narrow, by a few tenths of an eV or, in the widest, by over 2 eV, so levels may lie further from one edge or both than is given, and one just inside the true gap may be missed. The edges' error also passes into the formation energies of charged states, and of those with a shallow or localised carrier.", "At a charge of +1 this O may be lower if it bonds to a chalcogen atom of the host's, which the search didn't try at that charge. So the values that this is likeliest to change aren't given, and the others are for the structures that were found.", "The remaining notes are on the crystal's structure and ground state.", "The crystal lies 6 meV per atom above another structure of this formula, a measured one (COD 2106385) in space group R-3m."]}, "run_times": {"this_property": ["Our DFT code, r²SCAN single point, 5 runs: from 8 s (12 atoms, 60 k-points) to 88 s (72 atoms, 1 k-point, spin-polarised) on 4 vCPUs, summing to 3.5 min.", "Our DFT code, HSE06 single point with band energies (12 atoms, 36 k-points, bands at 5 k-points): 42 s on 16 vCPUs (AMD EPYC).", "Our DFT code, r²SCAN single point with band energies (12 atoms, 126 k-points, bands at 4 k-points): 10 s on 4 vCPUs (AMD EPYC).", "Our DFT code, r²SCAN DFPT Γ-point phonons, permittivity and Born charges with their ground state (12 atoms, 60 k-points, further k-points of its own for the field's response): 19 s on 16 vCPUs (AMD EPYC).", "pydefect, finite-size charge corrections, 10 runs: 2 to 3 s each on 4 vCPUs, summing to 24 s.", "Its runs, timed or not, include those on the perfect crystal, and any on an element, but not those behind its hull of competing phases."]}}